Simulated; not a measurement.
{"formula": "Y4P2Se", "space_group": "R-3m", "property": "a calculation that gave no result", "of": {"calculation": "magnetocrystalline anisotropy", "settings": {"functional": "r2SCAN", "self-consistent": false}}, "method": {"name": "magnetocrystalline anisotropy, for the crystal as relaxed in r²SCAN+rVV10", "program": "dft"}, "notes": ["The remaining notes are on the crystal's structure and ground state.", "r²SCAN+rVV10 can give a metal moments that are too large, or that the real one lacks, and can choose the wrong order."], "structure": {"cell": {"a": 3.962, "c": 38.862}, "sites": [["Y", "6c", 0, 0, 0.1273], ["Y", "6c", 0, 0, 0.2864], ["P", "6c", 0, 0, 0.4199], ["Se", "3a", 0, 0, 0]], "relaxed_in": "r²SCAN+rVV10", "starting_structure": "a calculated one from the Alexandria database"}, "ground_state": {"method": "r²SCAN+rVV10", "program": "dft", "energy_above_hull_meV_per_atom": 41, "magnetic_order": "antiferromagnetic"}, "notes_on_the_results": {"notes": ["The anisotropy is not settled, since the spins' response to spin–orbit coupling could not be solved."]}, "run_times": {"this_calculation": ["r²SCAN single point with force-theorem magnetic anisotropy, stopped by an error (14 atoms, 121 k-points, spin-polarised): 38 s on 16 vCPUs (AMD EPYC)."]}}